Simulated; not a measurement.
{"formula": "Zr5In4Ga", "space_group": "P4/mmm", "property": "orbital make-up of the electronic states", "method": {"name": "r²SCAN, with Löwdin's projections of the states", "program": "our DFT code", "known_error": "In our tests on 61 crystals, our DFT code and VASP agreed within 0.05 eV on a centre and 1 point on a share nine times in ten, but another choice of orbitals often changes a share by 10 to 60% of itself, and typically moves a centre by 0.1 eV, or by 0.3 for an early metal's d and 0.7 for a metal's p."}, "notes": ["Our DFT code projects the states on free atoms' orbitals, made orthogonal by Löwdin's method, and our own script averages over energy, so counts and shares are approximate.", "A shell's centre is the mean energy of the middle 80% of its filled states, over all its element's atoms, and its marks are the means around their 10% and 90% points. Its count includes its share of the bonds, so a formally empty shell has one too.", "Energies are from the Fermi level, and states are counted down to −17 eV. A shell may have gaps between its marks, so its centre is a mean and needn't be a level. Weight in a distant band can pull a mark far out, and the centre too.", "Densities of states are of both spins, and are converged to about 5%, except beside narrow peaks and in dips. Those at the Fermi level are averaged over about 0.1 eV, so beside a steep edge they take in its tail.", "The rest of the states lies in shells that aren't named, such as most elements' outer s, or in no orbital, as between the atoms. Most metals' empty p shells aren't projected on, so their neighbours' counts and shares take in part of that weight.", "These states are calculated without spin–orbit coupling, which would split In 5p."], "structure": {"cell": {"a": 3.125, "c": 21.821}, "sites": [["Zr", "1a", 0, 0, 0], ["Zr", "2g", 0, 0, 0.2038], ["Zr", "2g", 0, 0, 0.4123], ["In", "2h", 0.5, 0.5, 0.1023], ["In", "2h", 0.5, 0.5, 0.3071], ["Ga", "1d", 0.5, 0.5, 0.5]], "relaxed_in": "r²SCAN", "starting_structure": "a calculated one from the Alexandria database"}, "values": {"filled_shells": {"Zr 4d": {"electrons_per_atom": 3.1, "centre_eV": -1.61, "lower_mark_eV": -4.8, "upper_mark_eV": -0.3}, "In 5s": {"electrons_per_atom": 1.1, "centre_eV": -6.15, "lower_mark_eV": -8.3, "upper_mark_eV": -3.0}, "In 5p": {"electrons_per_atom": 2.3, "centre_eV": -2.78, "lower_mark_eV": -6.6, "upper_mark_eV": -0.8}, "Ga 4s": {"electrons_per_atom": 1.1, "centre_eV": -6.69, "lower_mark_eV": -8.5, "upper_mark_eV": -3.6}, "Ga 4p": {"electrons_per_atom": 2.2, "centre_eV": -2.64, "lower_mark_eV": -6.2, "upper_mark_eV": -0.9}}, "states_at_the_fermi_level_per_eV_per_atom": 0.55, "mean_states_per_eV_per_atom_in_ranges_from_the_fermi_level": {"−1.5 to 0 eV": 0.74, "−0.3 to 0 eV": 0.7, "0 to 0.3 eV": 0.56, "0 to 1.5 eV": 0.53}, "shares_at_the_fermi_level_percent": {"Zr 4d": 77, "In 5p": 12, "Ga 4p": 4, "In 5s": 2, "Ga 4s": 1, "the rest": 5}, "states_at_the_fermi_level_per_eV_per_atom_of_its_element": {"Zr 4d": 0.85, "In 5s": 0.026, "In 5p": 0.16, "Ga 4s": 0.035, "Ga 4p": 0.2}}, "ground_state": {"method": "r²SCAN", "program": "our DFT code", "energy_above_hull_meV_per_atom": 27, "magnetic_order": "none"}, "notes_on_the_results": {"notes": ["Within 1.5 eV of the Fermi level the density of states, per eV and atom and averaged over about 0.1 eV, is highest (0.85) at −0.70 eV. Within 1.5 eV of the Fermi level it is lowest (0.38) at +0.75 eV."]}, "run_times": {"this_property": ["Our DFT code, r²SCAN single point with density of states (10 atoms, 363 k-points, 1,323-point k-mesh for the density of states): 17 s on 16 vCPUs (AMD EPYC)."]}}